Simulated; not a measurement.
{"formula": "NaLi4Pa3Se8", "space_group": "R-3m", "property": "electric field gradients and quadrupole couplings", "method": {"name": "r²SCAN", "program": "dft", "known_error": "In our tests on 74 crystals, none a known magnet or with a U, 83 quadrupole couplings lay typically 10% from the measured ones, but small ones can be far off, and in four salts with nearly degenerate d orbitals Fe's Mössbauer splittings were mostly 1.6 to 3 times too large."}, "notes": ["The gradients are for atoms at rest. Vzz is the tensor's principal value of largest size. A coupling is the size of eQVzz/h, for the isotope's tabulated quadrupole moment Q (Stone, IAEA, INDC(NDS)-0833, 2021). A site's number counts its element's sites in the structure's order.", "Spin–orbit coupling is left out, which can move the gradients at and beside Pa. In our tests it moved some heavy elements' by next to nothing, and Bi's in Bi₂Se₃ by over half.", "The gradients are those of the magnetic state, whose order, uneven filling of the orbitals or slight distortion can give a site a gradient or an asymmetry that the structure's symmetry forbids. Where it makes a site's atoms differ, the largest is given. An NQR line leaves out the hyperfine field of that order, which would split it.", "The remaining notes are on the crystal's structure and ground state.", "Few compounds of Pa have been made, so a missing competing phase is likelier than usual.", "A partly filled 5f shell has several states in r²SCAN, and a calculation can end in one that is up to 0.1 eV per atom above the lowest, with another gap and another ranking of the magnetic orders.", "r²SCAN puts the filled 5f levels of protactinium too high and the empty ones too low, which can close a gap, and then makes its magnetic order unreliable.", "r²SCAN can give a metal moments that are too large, or that the real one lacks, and can choose the wrong order."], "caution": "Some of these results are doubtful; see the notes after them.", "structure": {"cell": {"a": 8.211, "c": 19.577}, "sites": [["Na", "3a", 0, 0, 0], ["Li", "3b", 0, 0, 0.5], ["Li", "9d", 0.5, 0, 0.5], ["Pa", "9e", 0.5, 0, 0], ["Se", "6c", 0, 0, 0.2469], ["Se", "18h", 0.1624, 0.8376, 0.5819]], "relaxed_in": "r²SCAN", "starting_structure": "a calculated one from the Alexandria database"}, "values": {"sites": {"Na": {"Vzz_1e21_V_per_m2": 0.12, "asymmetry": 0.0, "Vzz_axis": "along c", "isotope": "23Na", "quadrupole_coupling_size_MHz": 0.314, "highest_NQR_line_MHz": 0.157}, "Li1": {"Vzz_1e21_V_per_m2": 0.0}, "Li2": {"Vzz_1e21_V_per_m2": 0.02}, "Pa": {"Vzz_1e21_V_per_m2": null}, "Se1": {"Vzz_1e21_V_per_m2": -0.61, "asymmetry": 0.0}, "Se2": {"Vzz_1e21_V_per_m2": -0.97, "asymmetry": 0.84}}}, "ground_state": {"method": "r²SCAN", "program": "dft", "energy_above_hull_meV_per_atom": 31, "magnetic_order": "ferromagnetic"}, "notes_on_the_results": {"notes": ["In 10²¹ V/m², Vzz comes out as −5.66 (asymmetry 0.55) at Pa. That isn't given as a value, since the f shell may be partly filled, and this calculation can't be relied on for which of its orbitals are filled.", "At Li1, Vzz is under 0.005 in size, and is counted as zero.", "At Li2, Se1 and Se2, a coarser mesh of k-points may change the gradient by up to a quarter, or by 0.04 × 10²¹ V/m² where it is small.", "At Li2 the asymmetry comes out as 0.56, and 7Li's coupling and highest NQR line as 0.021 and 0.011 MHz. Only Vzz is given as a value, and it shows only that the gradient is near zero, since in a metal so small a one may be mostly the k-mesh's noise.", "Where the asymmetry is near 1, Vzz's sign and axis say little.", "The remaining notes are on the crystal's structure and ground state.", "The ground state's moments on protactinium are the spins alone, without the orbital moments that spin–orbit coupling brings. The real moments on protactinium, and their order, may be quite different, or they may vanish.", "Spin–orbit coupling takes the ground state's density of states at the Fermi level from 0.41 to 0.50 per eV per atom."]}, "run_times": {"this_property": ["r²SCAN single point with electric field gradients, 2 runs (16 atoms, spin-polarised): 74 s (6×6×6 k-mesh) and 3.7 min (8×8×8 k-mesh) on 16 vCPUs (Intel Xeon)."]}}